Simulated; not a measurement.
{"formula": "Hf9Re4B", "space_group": "P6_3/mmc", "property": "electric field gradients and quadrupole couplings", "method": {"name": "r²SCAN", "program": "dft", "known_error": "In our tests on 74 crystals, 83 quadrupole couplings of various elements lay typically 10% from the measured ones, and within 25% four times in five, though small ones can be far off."}, "notes": ["The gradients are for atoms at rest. Vzz is the tensor's principal value of largest size. A coupling is the size of eQVzz/h, for the isotope's tabulated quadrupole moment Q (Stone, IAEA, INDC(NDS)-0833, 2021). A site's number counts its element's sites in the structure's order. The gradients are calculated with harder PAW data than usual, which can change the gradients at elements other than Re by about a tenth.", "Spin–orbit coupling is left out, which can move the gradients at and beside Hf and Re. In our tests it moved some heavy elements' by next to nothing, and Bi's in Bi₂Se₃ by over half."], "caution": "Some of these results are doubtful; see the notes after them.", "values": {"sites": {"Hf1": {"Vzz_1e21_V_per_m2": -37.2, "asymmetry": 0.06, "isotope": "177Hf", "quadrupole_coupling_size_MHz": 3035, "highest_NQR_line_MHz": 650}, "Hf2": {"Vzz_1e21_V_per_m2": 16.7, "asymmetry": 0.88, "isotope": "177Hf", "quadrupole_coupling_size_MHz": 1362, "highest_NQR_line_MHz": 268}, "Re1": {"Vzz_1e21_V_per_m2": -17.9, "asymmetry": 0.0, "Vzz_axis": "along c", "isotope": "187Re", "quadrupole_coupling_size_MHz": 839, "highest_NQR_line_MHz": 252}, "Re2": {"Vzz_1e21_V_per_m2": -13.9, "asymmetry": 0.3, "Vzz_axis": "along c", "isotope": "187Re", "quadrupole_coupling_size_MHz": 653, "highest_NQR_line_MHz": 192}, "B": {"Vzz_1e21_V_per_m2": -0.79, "asymmetry": 0.0, "isotope": "11B", "quadrupole_coupling_size_MHz": 0.777, "highest_NQR_line_MHz": 0.389}}}, "structure": {"cell": {"a": 8.423, "c": 8.524}, "sites": [["Hf", "6h", 0.5412, 0.0824, 0.25], ["Hf", "12k", 0.2005, 0.401, 0.0557], ["Re", "2a", 0, 0, 0], ["Re", "6h", 0.8902, 0.7804, 0.25], ["B", "2c", "1/3", "2/3", 0.25]], "relaxed_in": "r²SCAN", "starting_structure": "a calculated one from the Materials Project"}, "ground_state": {"method": "r²SCAN", "program": "dft", "energy_above_hull_meV_per_atom": 0, "magnetic_order": "none"}, "notes_on_the_results": {"notes": ["By Löwdin's projections, Re1's d orbitals hold 5.95 electrons, and dxy + dx²−y² − (dxz + dyz)/2 − dz² is −0.08, with z along the axis of Vzz; Re2's d orbitals hold 5.99 electrons, and dxy + dx²−y² − (dxz + dyz)/2 − dz² is +0.04, with z along the axis of Vzz. These counts move charge from anions to cations, so they compare only between sites with like neighbours, and to about 0.03 electron. A positive imbalance makes Vzz more positive, but uneven p orbitals, which aren't counted, often outweigh it.", "At Hf1, Hf2 and B, a coarser mesh of k-points may change the gradient by up to a quarter, or by 0.04 × 10²¹ V/m² where it is small.", "Where the asymmetry is near 1, Vzz's sign and axis say little."]}, "run_times": {"this_property": ["r²SCAN single point with electric field gradients, 2 runs (28 atoms, 800 eV cutoff): 85 s (5×5×5 k-mesh) and 2.4 min (6×6×6 k-mesh) on 16 vCPUs (Intel Xeon).", "r²SCAN single point (28 atoms, 6×6×6 k-mesh): 59 s on 16 vCPUs (Intel Xeon).", "Together these used 77 vCPU-minutes."]}}